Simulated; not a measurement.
{"formula": "CoGe", "space_group": "P6/mmm", "property": "orbital make-up of the electronic states", "method": {"name": "r²SCAN, with Löwdin's projections of the states", "program": "our DFT code", "known_error": "In our tests on 61 crystals, our DFT code and VASP agreed within 0.05 eV on a centre and 1 point on a share nine times in ten, but another choice of orbitals often changes a share by 10 to 60% of itself, and typically moves a centre by 0.1 eV, or by 0.3 for an early metal's d and 0.7 for a metal's p."}, "notes": ["Our DFT code projects the states on free atoms' orbitals, made orthogonal by Löwdin's method, and our own script averages over energy, so counts and shares are approximate.", "A shell's centre is the mean energy of the middle 80% of its filled states, over all its element's atoms, and its marks are the means around their 10% and 90% points. Its count includes its share of the bonds, so a formally empty shell has one too.", "Energies are from the Fermi level, and states are counted down to −12 eV, or −17 for Ge 4s and Ge 4p. A shell may have gaps between its marks, so its centre is a mean and needn't be a level. Weight in a distant band can pull a mark far out, and the centre too.", "Densities of states are of both spins, and are converged to about 5%, except beside narrow peaks and in dips. Those at the Fermi level are averaged over about 0.1 eV, so beside a steep edge they take in its tail.", "The rest of the states lies in shells that aren't named, such as most elements' outer s, or in no orbital, as between the atoms. Most metals' empty p shells aren't projected on, so their neighbours' counts and shares take in part of that weight.", "The remaining notes are on the crystal's structure and ground state.", "r²SCAN puts the magnetic metals Cr, Fe and Co too low in energy beside many of their compounds, so one that has been made can seem unstable, most of all where that element is among its competing phases."], "caution": "The crystal's structure or ground state is in some doubt; see the notes after the results.", "values": {"filled_shells": {"Co 3d": {"electrons_per_atom": 8.0, "centre_eV": -1.91, "lower_mark_eV": -4.2, "upper_mark_eV": -0.5}, "Ge 4s": {"electrons_per_atom": 1.5, "centre_eV": -9.27, "lower_mark_eV": -11.7, "upper_mark_eV": -4.9}, "Ge 4p": {"electrons_per_atom": 2.8, "centre_eV": -4.15, "lower_mark_eV": -8.2, "upper_mark_eV": -1.8}}, "states_at_the_fermi_level_per_eV_per_atom": 0.33, "mean_states_per_eV_per_atom_in_ranges_from_the_fermi_level": {"−1.5 to 0 eV": 1.22, "−0.3 to 0 eV": 0.41, "0 to 0.3 eV": 0.33, "0 to 1.5 eV": 0.53}, "shares_at_the_fermi_level_percent": {"Co 3d": 66, "Ge 4p": 28, "Ge 4s": 3, "the rest": 3}, "states_at_the_fermi_level_per_eV_per_atom_of_its_element": {"Co 3d": 0.43, "Ge 4s": 0.021, "Ge 4p": 0.18}}, "structure": {"cell": {"a": 4.929, "c": 3.838}, "sites": [["Co", "3f", 0.5, 0, 0], ["Ge", "1a", 0, 0, 0], ["Ge", "2d", "1/3", "2/3", 0.5]], "relaxed_in": "r²SCAN", "starting_structure": "a calculated one from the Alexandria database"}, "ground_state": {"method": "r²SCAN", "program": "our DFT code", "energy_above_hull_meV_per_atom": 42, "magnetic_order": "none"}, "notes_on_the_results": {"notes": ["Within 1.5 eV of the Fermi level the density of states, per eV and atom and averaged over about 0.1 eV, is highest (2.63) at −0.70 eV. It stays above half of that from −0.93 to −0.38 eV. Within 1.5 eV of the Fermi level it is lowest (0.33) at +0.15 eV.", "The remaining notes are on the crystal's structure and ground state.", "The crystal lies 42 meV per atom above another structure of this formula, one built by analogy with a form of NiGe, in space group Pnma."]}, "run_times": {"this_property": ["Our DFT code, r²SCAN single point with density of states (6 atoms, 576 k-points, 3,825-point k-mesh for the density of states): 20 s on 4 vCPUs (AMD EPYC)."]}}